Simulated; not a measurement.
{"formula": "Zr2FeNi", "space_group": "Amm2", "property": "relaxed structure and formation energy", "method": {"name": "r²SCAN", "program": "dft", "known_error": "On magnetic metals in our tests, it missed measured formation enthalpies by 0.08 eV per atom and volumes by 2% on average. Its competing phases and elements may have used any of our builds. Put on one zero, their energies agreed within 0.13 meV per atom in nine of ten, but about one magnetic run in fifty ended in another state."}, "notes": ["A learned potential took the relaxation's first steps, and DFT finished it. No distortion of lower symmetry was looked for, except any that an order of spins or orbitals brings, so the crystal may be unstable against one.", "The hull is built from a list of measured and predicted phases of these elements, in the same method. Most of those were relaxed by a learned potential and then loosely by DFT, which in a few left the potential's cell as it was.", "In our tests the cohesive energies of 22 transition metals missed by 0.4 eV per atom on average, and a compound carries its elements' errors in proportion.", "The states at the Fermi level are averaged over about 0.1 eV.", "A label such as Zr1 counts that element's sites, in the structure's order.", "The formation energy is relative to ω-Zr (lower in r²SCAN than its usual form), ferromagnetic bcc Fe and ferromagnetic fcc Ni.", "Our list of phases has no other structure of this formula, so none was compared.", "r²SCAN puts the magnetic metals Cr, Fe and Co too low in energy beside many of their compounds, so one that has been made can seem unstable, most of all where that element is among its competing phases. In our tests, the formation energies of CoSb, Co₂P, Zr₂Co, HfCo₂, FeGe, FeSi and Cr₃Si lay about 0.1 to 0.2 eV per atom above measured ones, but those of Pt's alloys with Cr or Fe (CrPt₃, FePt, FePt₃ and Fe₃Pt) lay about as far below.", "r²SCAN can give a metal moments that are too large, or that the real one lacks, and can choose the wrong order."], "caution": "Some of these results are doubtful; see the notes after them.", "structure": {"cell": {"a": 3.891, "b": 3.435, "c": 10.189}, "sites": [["Zr", "2a", 0, 0, 0], ["Zr", "2b", 0.5, 0, 0.2871], ["Fe", "2a", 0, 0, 0.7185], ["Ni", "2b", 0.5, 0, 0.565]], "relaxed_in": "r²SCAN", "before_relaxation": {"source": "a guess, made by putting other elements into another crystal's structure, and relaxing or resizing it with learned potentials", "space_group": "Amm2", "cell": {"a": 4.088, "b": 3.262, "c": 9.877}, "sites": [["Zr", "2a", 0, 0, 0], ["Zr", "2b", 0.5, 0, 0.2805], ["Fe", "2a", 0, 0, 0.7269], ["Ni", "2b", 0.5, 0, 0.5575]]}}, "values": {"formation_energy_eV_per_atom": -0.174, "energy_above_hull_meV_per_atom": 129, "cohesive_energy_eV_per_atom": 5.35, "band_gap_eV": 0.0, "states_at_fermi_level_per_eV_per_atom": 0.97, "unenhanced_sommerfeld_coefficient_mJ_per_K2_per_mol_of_atoms": 2.28, "density_g_per_cm3": 7.24, "volume_Å3_per_atom": 17.02, "magnetic_order": "ferromagnetic", "kind_of_order_is_decided_in_this_method": false, "net_moment_μB_per_formula_unit": 1.09, "dimensions_of_bonding": 3, "is_polar": true, "nearest_neighbours_Å": {"Fe–Ni": 2.5, "Zr–Ni": 2.68, "Zr–Fe": 2.69}, "neighbours": {"Zr1": "4 Ni at 2.68 Å, 3 Fe (2 at 2.81 and 1 at 2.87 Å) and 8 Zr (4 at 3.38, 2 at 3.43 and 2 at 3.51 Å)", "Zr2": "4 Fe at 2.69 Å, 3 Ni (1 at 2.83 and 2 at 2.84 Å) and 8 Zr (4 at 3.38, 2 at 3.43 and 2 at 3.51 Å)", "Fe": "2 Ni at 2.50 Å and 7 Zr (4 at 2.69, 2 at 2.81 and 1 at 2.87 Å)", "Ni": "2 Fe at 2.50 Å and 7 Zr (4 at 2.68, 1 at 2.83 and 2 at 2.84 Å)"}, "shortest_distances_of_other_pairs_Å": {"Fe–Fe": 3.43, "Ni–Ni": 3.43}, "lowest_mixture_of_other_formulas": [{"formula": "ZrFe2", "space_group": "Fd-3m", "share_of_atoms": 0.375, "formation_energy_eV_per_atom": -0.199, "structure_is_from": "the Materials Project"}, {"formula": "Zr2Ni", "space_group": "I4/mcm", "share_of_atoms": 0.375, "formation_energy_eV_per_atom": -0.305, "structure_is_from": "the Materials Project"}, {"formula": "ZrNi", "space_group": "Cmcm", "share_of_atoms": 0.25, "formation_energy_eV_per_atom": -0.456, "structure_is_from": "the Materials Project"}], "energy_above_that_mixture_meV_per_atom": 129}, "notes_on_the_results": {"notes": ["The magnetic order is undecided, since the lowest states are too close to rank with confidence."]}, "run_times": {"relaxation_and_ground_state": ["The learned potential PET-OMat, first guess at the structure, which DFT may not use (4 atoms): 10 s on 4 vCPUs (AMD EPYC).", "r²SCAN single point, 16 runs: from 12 s (4 atoms, 480 k-points, light settings) to 48 s (8 atoms, 270 k-points, spin-polarised, light settings) on 4 vCPUs (Intel Xeon), summing to 8.1 min.", "r²SCAN single point, 7 runs (spin-polarised): from 11 s (8 atoms, 270 k-points, light settings) to 3.9 min (16 atoms, 800 k-points) on 16 vCPUs, summing to 7.6 min.", "r²SCAN relaxation, 7 runs (spin-polarised): from 9 s (4 atoms, 540 k-points, 4 steps) to 3.8 min (16 atoms, 144 k-points, 8 steps) on 16 vCPUs, summing to 9.0 min.", "r²SCAN single point, 4 runs (4 atoms, spin-polarised, light settings): from 41 s (480 k-points) to 94 s (640 k-points) on 4 vCPUs (Intel Xeon), summing to 4.1 min.", "r²SCAN single point with band energies (4 atoms, 3,200 k-points, bands at 490 k-points, spin-polarised): 22 s on 16 vCPUs (AMD EPYC).", "Together these used 5.3 vCPU-hours."]}}